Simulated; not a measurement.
{"formula": "Mg2PdAgAu4", "space_group": "P4/mmm", "property": "orbital make-up of the electronic states", "method": {"name": "r²SCAN, with Löwdin's projections of the states", "program": "our DFT code", "known_error": "In our tests on 61 crystals, our DFT code and VASP agreed within 0.05 eV on a centre and 1 point on a share nine times in ten, but another choice of orbitals often changes a share by 10 to 60% of itself, and typically moves a centre by 0.1 eV, or by 0.3 for an early metal's d and 0.7 for a metal's p."}, "notes": ["Our DFT code projects the states on free atoms' orbitals, made orthogonal by Löwdin's method, and our own script averages over energy, so counts and shares are approximate.", "A shell's centre is the mean energy of the middle 80% of its filled states, over all its element's atoms, and its marks are the means around their 10% and 90% points. Its count includes its share of the bonds, so a formally empty shell has one too.", "Energies are from the Fermi level, and states are counted down to −12 eV. A shell may have gaps between its marks, so its centre is a mean and needn't be a level. Weight in a distant band can pull a mark far out, and the centre too.", "Densities of states are of both spins, and are converged to about 5%, except beside narrow peaks and in dips. Those at the Fermi level are averaged over about 0.1 eV, so beside a steep edge they take in its tail.", "These states are calculated without spin–orbit coupling, which would split Au 5d."], "caution": "Some of these results are doubtful; see the notes after them.", "structure": {"cell": {"a": 4.077, "c": 8.127}, "sites": [["Mg", "1a", 0, 0, 0], ["Mg", "1d", 0.5, 0.5, 0.5], ["Pd", "1b", 0, 0, 0.5], ["Ag", "1c", 0.5, 0.5, 0], ["Au", "4i", 0, 0.5, 0.2525]], "relaxed_in": "r²SCAN", "starting_structure": "a calculated one from the Open Quantum Materials Database"}, "values": {"filled_shells": {"Pd 4d": {"electrons_per_atom": 9.6, "centre_eV": -2.55, "lower_mark_eV": -5.1, "upper_mark_eV": -1.5}, "Ag 4d": {"electrons_per_atom": 9.9, "centre_eV": -5.1, "lower_mark_eV": -6.4, "upper_mark_eV": -3.5}, "Au 5d": {"electrons_per_atom": 9.8, "centre_eV": -4.76, "lower_mark_eV": -6.3, "upper_mark_eV": -2.9}}, "states_at_the_fermi_level_per_eV_per_atom": 0.3, "mean_states_per_eV_per_atom_in_ranges_from_the_fermi_level": {"−1.5 to 0 eV": 0.3, "−0.3 to 0 eV": 0.31, "0 to 0.3 eV": 0.29, "0 to 1.5 eV": 0.28}, "shares_at_the_fermi_level_percent": {"Au 5d": 14, "Pd 4d": 9, "Ag 4d": 1, "the rest": 75}, "states_at_the_fermi_level_per_eV_per_atom_of_its_element": {"Pd 4d": 0.23, "Ag 4d": 0.03, "Au 5d": 0.083}}, "ground_state": {"method": "r²SCAN", "program": "our DFT code", "energy_above_hull_meV_per_atom": 26, "magnetic_order": "none"}, "notes_on_the_results": {"notes": ["Within 1.5 eV of the Fermi level the density of states, per eV and atom and averaged over about 0.1 eV, is highest (0.72) at the lower end of that range. Within 1.5 eV of the Fermi level it is lowest (0.20) at −0.80 eV.", "The rest of the states lies in shells that aren't named, such as most elements' outer s, or in no orbital, as between the atoms. At the Fermi level it is so large that the named shells are a poor description. Most metals' empty p shells aren't projected on, so their neighbours' counts and shares take in part of that weight.", "The remaining notes are on the crystal's structure and ground state.", "The crystal's relaxation moved far from the starting structure."]}, "run_times": {"this_property": ["Our DFT code, r²SCAN single point with density of states (8 atoms, 405 k-points, 2,048-point k-mesh for the density of states): 16 s on 16 vCPUs (AMD EPYC)."]}}